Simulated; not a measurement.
{"formula": "ZnPdO3", "space_group": "R-3", "property": "lattice thermal conductivity", "of": {"temperature_K": 300}, "method": {"name": "the phonons' Boltzmann equation with three-phonon, four-phonon and isotope scattering, and wave-like tunnelling between branches, on forces from r²SCAN", "program": "The DFT code, phono3py 4.13 and FourPhonon 1.3, with our own scripts for the force constants", "known_error": "In our test of r²SCAN near 300 K on 44 crystals that are bonded in three dimensions, it lay typically 13% above single crystals' measured values and 50% above polycrystals', and one in ten was off by a factor of 2."}, "notes": ["The conductivity is a mean over directions, for the perfect lattice as it is at 0 K, whether or not that survives to this temperature.", "The force constants were fitted to the forces in 142 randomly displaced supercells, with Born charges found by perturbation theory with r²SCAN.", "The strongest bonds set the cubic forces' share, which says little of a loosely held atom.", "The carriers' medians are weighted by the heat that each mode carries, and that of the free path needn't be the product of the other two. These medians follow whichever modes still carry the heat, so more scattering can raise them.", "Branches are counted from the lowest at each wavevector.", "The phonons' mesh has 1,089 wavevectors, and a listed mode's share of the heat is that of all its equivalent wavevectors together. The modes nearest Γ also stand for the longer waves that the mesh misses, so their shares, and those of the lowest frequencies, depend on the mesh.", "Tunnelling between branches is in the conductivity, and is left out of the shares of the heat and of the medians.", "The crystal is taken as perfectly ordered, and any mixing of its elements on one kind of site, as in a solid solution, would usually lower the conductivity, and greatly if their masses differ widely.", "Wavevectors q are in the reciprocal axes of the conventional cell.", "The remaining notes are on the crystal's structure and ground state.", "The gap of an oxide of Zn, Cd, In or tetravalent Sn in r²SCAN is often half the real one."], "values": {"conductivity_W_per_m_K": 12, "conductivity_by_axis_W_per_m_K": {"a": 13, "b": 13, "c": 8.0}, "isotopically_pure_conductivity_W_per_m_K": 12, "conductivity_in_100_nm_grains_W_per_m_K": 6.6, "conductivity_by_axis_within_one_100_nm_grain_W_per_m_K": {"a": 7.6, "b": 7.6, "c": 4.6}, "frequency_below_which_heat_is_carried_in_100_nm_grains_cm-1": {"50%": 88, "90%": 208}, "percent_of_heat_by_the_lowest_three_branches_in_100_nm_grains": 71, "lattice_thermal_diffusivity_mm2_per_s": 3.9, "isochoric_heat_capacity_MJ_per_m3_K": 2.96, "heat_carriers": {"median_free_path_nm": 64, "median_speed_km_per_s": 3.2, "median_lifetime_ps": 16, "percent_of_heat_capacity_that_carries_half_the_heat": 0.73}, "frequency_below_which_heat_is_carried_cm-1": {"50%": 65, "90%": 168}, "percent_of_heat_by_frequency_cm-1": {"0 to 25": 9, "25 to 50": 29, "50 to 75": 18, "75 to 100": 22, "100 to 125": 6, "125 to 150": 4, "150 to 175": 3, "175 to 200": 2, "200 to 225": 2, "over 225": 4}, "percent_of_heat_by_branch": {"1": 18, "2": 40, "3": 25, "4": 4, "5": 2, "6": 2, "7 to 30": 10}, "modes_that_carry_the_most_heat": [{"branch": 3, "at": "q = (1/11, 0, 0)", "equivalent_wavevectors": 6, "frequency_cm-1": 45, "speed_km_per_s": 6.6, "lifetime_ps": 70, "percent_of_heat": 9.3}, {"branch": 2, "at": "q = (1/11, 0, 0)", "equivalent_wavevectors": 6, "frequency_cm-1": 25, "speed_km_per_s": 3.7, "lifetime_ps": 160, "percent_of_heat": 6.9}, {"branch": 2, "at": "q = (1/11, 0, 1/3)", "equivalent_wavevectors": 6, "frequency_cm-1": 33, "speed_km_per_s": 3.2, "lifetime_ps": 95, "percent_of_heat": 3.1}, {"branch": 2, "at": "q = (1/11, 1/11, 0)", "equivalent_wavevectors": 6, "frequency_cm-1": 40, "speed_km_per_s": 3.6, "lifetime_ps": 90, "percent_of_heat": 2.9}, {"branch": 3, "at": "q = (0, 0, 1/3)", "equivalent_wavevectors": 2, "frequency_cm-1": 45, "speed_km_per_s": 5.5, "lifetime_ps": 53, "percent_of_heat": 2.3}, {"branch": 2, "at": "q = (0, 1/11, 1/3)", "equivalent_wavevectors": 6, "frequency_cm-1": 34, "speed_km_per_s": 3.3, "lifetime_ps": 61, "percent_of_heat": 2.2}, {"branch": 1, "at": "q = (0, 1/11, 1/3)", "equivalent_wavevectors": 6, "frequency_cm-1": 30, "speed_km_per_s": 3.6, "lifetime_ps": 51, "percent_of_heat": 2.2}, {"branch": 3, "at": "q = (1/11, 1/11, 0)", "equivalent_wavevectors": 6, "frequency_cm-1": 78, "speed_km_per_s": 6.3, "lifetime_ps": 21, "percent_of_heat": 2.1}], "heat_capacity_weighted_anharmonic_linewidth_percent_of_frequency": 1.2, "cubic_forces_at_classical_thermal_displacements_percent_of_harmonic": 14, "four_phonon_percent_of_heat_carrying_phonons_scattering": 10, "tunnelling_percent_of_conductivity": 2}, "structure": {"cell": {"a": 5.153, "c": 13.815}, "sites": [["Zn", "6c", 0, 0, 0.1328], ["Pd", "6c", 0, 0, 0.3409], ["O", "18f", 0.0143, 0.3118, 0.2519]], "relaxed_in": "r²SCAN", "starting_structure": "a calculated one from the Open Quantum Materials Database"}, "ground_state": {"method": "r²SCAN", "program": "dft", "energy_above_hull_meV_per_atom": 27, "magnetic_order": "none"}, "notes_on_the_results": {"notes": ["The conductivity would be 12% higher without four-phonon scattering, and 1% lower in the relaxation-time approximation.", "Our own correction for the longest sound waves, which phono3py's mesh samples poorly, gives 13% of the conductivity.", "The grains' walls are taken to scatter every phonon. The conductivity in grains includes 0.23 W/(m K) of tunnelling, which was calculated again with the walls' scattering added to the modes' widths. The values by axis within one grain include tunnelling.", "By the fitted force constants, the lowest optical mode at Γ is 130 cm⁻¹, moving the atoms mostly along c, with 95% of its kinetic energy on Zn; and the lowest mode of the waves that double the cell, at q = (0, 0, 3/2), is 65 cm⁻¹, moving the atoms mostly perpendicular to c, with 60% of its kinetic energy on Pd, 22% on O and 18% on Zn. A mode can be low because its atoms are heavy, so these shares needn't show which atom is held most loosely.", "A separate calculation of its harmonic spectrum, by frozen waves, found no imaginary mode at its own wavevectors."]}, "run_times": {"this_property": ["Drawing of randomly displaced supercells: 2 s on 4 vCPUs (AMD EPYC).", "r²SCAN single point, 76 runs: from 7 s (50 atoms, 12 k-points) to 22 s (50 atoms, 3×3×3 k-mesh) on 16 vCPUs (AMD EPYC), summing to 13 min.", "r²SCAN single point, 70 runs: from 15 s (30 atoms, 18 k-points) to 29 s (40 atoms, 16 k-points) on 4 vCPUs (AMD EPYC), summing to 24 min.", "r²SCAN DFPT permittivity and Born charges with their ground state (10 atoms, 162 k-points, further k-points of its own for the field's response): 30 s on 16 vCPUs (AMD EPYC).", "phono3py and FourPhonon, phonon Boltzmann transport with three-phonon scattering and randomly sampled four-phonon processes, after a fit of force constants to given forces (10 atoms, 1,089 three-phonon q-points): 3.6 min on 16 vCPUs (AMD EPYC).", "Together these used 6.2 vCPU-hours."]}}